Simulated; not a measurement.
{"formula": "K2Mg(CO3)2", "space_group": "R-3m", "property": "elastic stiffness", "method": {"name": "r²SCAN, from the stresses under strains of about 1% with the atoms relaxed, at 0 K", "program": "dft", "known_error": "In our tests of r²SCAN on semiconductors and insulators without moments, the bulk modulus was typically 6% from the measured one (167 crystals), and the shear modulus 4%, mostly too high (57)."}, "notes": ["The constants are the independent ones, in Voigt's notation, with x along a and y in the plane of a and b.", "The first three moduli are a polycrystal's, as Hill's means of Reuss's and Voigt's bounds, and they give the sound speeds and the Debye temperature. The hydrostatic bulk modulus is a single crystal's, in the limit of zero pressure. The minimum conductivity is Cahill's estimate of what vibrations alone would carry in the same solid fully disordered, at high temperature, and isn't the crystal's.", "An elastically stable crystal can still have unstable vibrations.", "The remaining notes are on the crystal's structure and ground state.", "The gap in r²SCAN is typically 20 to 30% too narrow, by our tests."], "caution": "Some of these results are doubtful; see the notes after them.", "values": {"bulk_modulus_GPa": 64.2, "shear_modulus_GPa": 27.4, "young_modulus_GPa": 71.9, "poisson_ratio": 0.31, "elastically_stable": true, "elastic_constants_GPa": {"C11": 179, "C12": 55.3, "C13": 31.8, "C33": 64.1, "C44": 9.7, "C14": 0.8}, "density_g_per_cm3": 2.8, "hydrostatic_bulk_modulus_GPa": 55.2, "bulk_modulus_bounds_GPa": [55.2, 73.2], "shear_modulus_bounds_GPa": [18.4, 36.4], "universal_anisotropy_index": 5.2, "bulk_over_shear_modulus": 2.35, "young_moduli_along_x_y_z_GPa": [153, 153, 55.5], "linear_compressibilities_along_x_y_z_per_TPa": [2.49, 2.49, 13.1], "longitudinal_sound_speed_km_per_s": 5.99, "transverse_sound_speed_km_per_s": 3.12, "mean_sound_speed_km_per_s": 3.5, "debye_temperature_K": 455, "minimum_lattice_thermal_conductivity_W_per_m_K": 1.3}, "measured": ["The measured bulk modulus is 57 GPa, at room temperature, by x-ray diffraction under pressure, on a single crystal (Golubkova et al., 2015).", "A bulk modulus that is fitted to volumes under pressure depends on how fast the fit lets it rise with pressure, and can be off by several per cent. At room temperature it also tends to lie below its value at 0 K.", "Measured: density 2.671 g/cm³ (single crystal)."], "structure": {"cell": {"a": 5.154, "c": 17.183}, "sites": [["K", "6c", 0, 0, 0.2103], ["Mg", "3a", 0, 0, 0], ["C", "6c", 0, 0, 0.404], ["O", "18h", 0.1443, 0.8557, 0.5947]], "relaxed_in": "r²SCAN", "starting_structure": "a calculated one from the Materials Project"}, "ground_state": {"method": "r²SCAN", "program": "dft", "energy_above_hull_meV_per_atom": 0, "magnetic_order": "none"}, "notes_on_the_results": {"notes": ["The crystal is so anisotropic that its polycrystal's shear modulus, and what follows from that, is only a rough guide.", "The remaining notes are on the crystal's structure and ground state.", "The crystal's relaxation began in space group C2/m with 11 atoms in the primitive cell, and ended within 0.03 Å of the higher symmetry of space group R-3m."]}, "run_times": {"this_property": ["r²SCAN relaxation in a fixed cell for the elastic constants, 9 runs (11 atoms, 144 k-points): from 5 s (1 step) to 18 s (6 steps) on 16 vCPUs (AMD EPYC), summing to 1.8 min."]}}